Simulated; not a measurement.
{"formula": "GaNpCl4", "space_group": "R-3m", "property": "effective masses", "method": {"name": "r²SCAN+rVV10 without spin–orbit coupling or phonons, as the bare bands' conductivity masses, averaged over each edge's carriers at 300 K", "program": "The DFT code and BoltzTraP2 26.3.1"}, "notes": ["A carrier's mass is the harmonic mean over directions.", "The distance to the next band is the least at one k-point, among the states within 0.1 eV of the edge.", "The masses are averaged over magnetic domains.", "A density-of-states mass is that of one band with both spins which would hold as many carriers.", "The moments are held in their order, which a real crystal may have lost at 300 K. Another order, even of nearly the same energy, can halve or double a heavy mass.", "Values are capped at 50 mₑ. A heavier mass is only rough, and the interpolation's noise can make it far too light.", "The calculated cell is nearly 2 copies of a smaller one. That folds the bands, so the next band can be the same one, brought from another wavevector.", "In reality an actinide's 5f bands are much changed by spin–orbit coupling and by correlation, which are left out, so the figures for any edge that is made of them are only a rough guide.", "The remaining notes are on the crystal's structure and ground state.", "A partly filled 5f shell has several states in r²SCAN, and a calculation can end in one that is up to 0.1 eV per atom above the lowest, with another gap and another ranking of the magnetic orders.", "The ground state's moments on neptunium are the spins alone, without the orbital moments that spin–orbit coupling brings. The real moments on neptunium, and their order, may be quite different, or they may vanish.", "r²SCAN puts the filled 5f levels of neptunium too high and the empty ones too low, so the real gap may be much wider than r²SCAN's, as it was by 1.5 to 2 eV in our tests of three dioxides.", "r²SCAN+rVV10 can choose the wrong magnetic order, or give one to a crystal that really has none."], "caution": "Some of these results are doubtful; see the notes after them.", "structure": {"cell": {"a": 4.887, "c": 23.773}, "sites": [["Ga", "3a", 0, 0, 0], ["Np", "3b", 0, 0, 0.5], ["Cl", "6c", 0, 0, 0.1364], ["Cl", "6c", 0, 0, 0.3848]], "relaxed_in": "r²SCAN+rVV10", "starting_structure": "a calculated one from the Alexandria database"}, "values": {"electron_mass_mₑ": 16, "electron_masses_by_direction_mₑ": {"in the ab plane": 12, "along c": "over 50"}, "electron_density_of_states_mass_mₑ": 17, "effective_density_of_conduction_states_at_300_K_per_cm3": 1.8e+21, "distance_to_the_next_conduction_band_of_its_spin_eV": 0.0, "distance_to_the_conduction_bottom_of_the_other_spin_eV": 0.79, "hole_mass_mₑ": 4.4, "hole_masses_by_direction_mₑ": {"in the ab plane": 3.5, "along c": 9.1}, "hole_density_of_states_mass_mₑ": 2.2, "effective_density_of_valence_states_at_300_K_per_cm3": 8e+19, "distance_to_the_next_valence_band_of_its_spin_eV": 0.09, "distance_to_the_valence_top_of_the_other_spin_eV": 1.35}, "ground_state": {"method": "r²SCAN+rVV10", "program": "dft", "energy_above_hull_meV_per_atom": 126, "magnetic_order": "ferromagnetic", "kind_of_order_is_decided_in_this_method": false}, "notes_on_the_results": {"notes": ["Electrons: 11.5 mₑ in the ab plane and 55 along c, with a harmonic mean of 15.6. Their density-of-states mass, that of one band with both spins which would hold as many carriers as all their valleys do, is 17.0 mₑ. At the edge's own wavevector, the next band of its spin lies 0.02 eV higher. Among the states within 0.1 eV of the edge, that vertical distance falls to zero. The other spin's edge lies about 0.79 eV higher.", "The gap of these bands, 1.70 eV, is well under HSE06's, 3.40, so their edges may be other states than the real ones, or have other shapes.", "A check of the slopes at some points suggests that the interpolation makes the electrons about 9% too heavy.", "The remaining notes are on the crystal's structure and ground state.", "The crystal's relaxation moved far from the starting structure.", "The crystal's relaxation began in space group C2/c with 12 atoms in the primitive cell, and ended within 0.03 Å of the higher symmetry of space group R-3m.", "The crystal's strongest bonds, judged by their lengths, formed layers before its relaxation, and now form a three-dimensional network.", "The magnetic order is undecided, since the lowest states are too close to rank with confidence."], "on_the_method": {"known_error": "We have no test on magnets or on bands as narrow as its electrons' and holes', whose masses depend strongly on the functional, and whose real carriers often hop as small polarons."}}, "run_times": {"this_property": ["r²SCAN+rVV10 single point with band energies, 6 runs (12 atoms, 128 k-points, spin-polarised): from 2.5 min (bands at 295 k-points) to 5.5 min (bands at 320 k-points) on 16 vCPUs, summing to 26 min.", "BoltzTraP2, band interpolation and Boltzmann transport (12 atoms, 13 bands, 347 irreducible k-points): 10 s on 4 vCPUs (AMD EPYC).", "Together these used 6.9 vCPU-hours."]}}